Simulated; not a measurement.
{"formula": "FePd4Zn3", "space_group": "P4/mmm", "property": "relaxed structure and formation energy", "method": {"name": "r²SCAN", "program": "dft", "known_error": "On magnetic metals in our tests, it missed measured formation enthalpies by 0.08 eV per atom and volumes by 2% on average. Its competing phases and elements may have used any of our builds. Put on one zero, their energies agreed within 0.13 meV per atom in nine of ten, but about one magnetic run in fifty ended in another state."}, "notes": ["A learned potential took the relaxation's first steps, and DFT finished it. No distortion of lower symmetry was looked for, except any that an order of spins or orbitals brings, so the crystal may be unstable against one.", "The hull is built from a list of measured and predicted phases of these elements, in the same method. Most of those were relaxed by a learned potential and then loosely by DFT, which in a few left the potential's cell as it was.", "In our tests the cohesive energies of 22 transition metals missed by 0.4 eV per atom on average, and a compound carries its elements' errors in proportion.", "The states at the Fermi level are averaged over about 0.1 eV.", "A label such as Pd1 counts that element's sites, in the structure's order.", "The formation energy is relative to ferromagnetic bcc Fe, fcc Pd (ferromagnetic in r²SCAN, unlike the real metal; the moments lower that metal by about 10 meV per Pd atom) and hcp Zn.", "Our list of phases has no other structure of this formula, so none was compared.", "r²SCAN puts the magnetic metals Cr, Fe and Co too low in energy beside many of their compounds, so one that has been made can seem unstable, most of all where that element is among its competing phases. In our tests, the formation energies of CoSb, Co₂P, Zr₂Co, HfCo₂, FeGe, FeSi and Cr₃Si lay about 0.1 to 0.2 eV per atom above measured ones, but those of Pt's alloys with Cr or Fe (CrPt₃, FePt, FePt₃ and Fe₃Pt) lay about as far below.", "r²SCAN can give a metal moments that are too large, or that the real one lacks, and can choose the wrong order."], "values": {"formation_energy_eV_per_atom": -0.462, "energy_above_hull_meV_per_atom": 18, "cohesive_energy_eV_per_atom": 3.65, "band_gap_eV": 0.0, "states_at_fermi_level_per_eV_per_atom": 0.4, "unenhanced_sommerfeld_coefficient_mJ_per_K2_per_mol_of_atoms": 0.94, "density_g_per_cm3": 10.13, "volume_Å3_per_atom": 13.89, "magnetic_order": "antiferromagnetic", "kind_of_order_is_decided_in_this_method": true, "net_moment_μB_per_formula_unit": 0.0, "dimensions_of_bonding": 3, "is_polar": false, "nearest_neighbours_Å": {"Pd–Zn": 2.64, "Fe–Pd": 2.66}, "neighbours": {"Fe": "8 Pd at 2.66 Å and 4 Fe at 2.84 Å [cuboctahedron]", "Pd1": "4 Zn at 2.64 Å, 4 Fe at 2.66 Å and 4 Pd at 2.84 Å [cuboctahedron]", "Pd2": "8 Zn at 2.64 Å and 4 Pd at 2.84 Å [cuboctahedron]", "Zn1": "8 Pd at 2.64 Å and 4 Zn at 2.84 Å [cuboctahedron]", "Zn2": "8 Pd at 2.64 Å and 4 Zn at 2.84 Å [cuboctahedron]"}, "shortest_distances_of_other_pairs_Å": {"Fe–Zn": 3.45}, "lowest_mixture_of_other_formulas": [{"formula": "PdZn", "space_group": "P4/mmm", "share_of_atoms": 0.5, "formation_energy_eV_per_atom": -0.596, "structure_is_from": "the Materials Project"}, {"formula": "Pd5Zn3", "space_group": "Pbam", "share_of_atoms": 0.333, "formation_energy_eV_per_atom": -0.512, "structure_is_by_analogy": true}, {"formula": "Fe3Pd", "space_group": "P4/nmm", "share_of_atoms": 0.167, "formation_energy_eV_per_atom": -0.07, "structure_is_from": "our own calculations"}], "energy_above_that_mixture_meV_per_atom": 18}, "structure": {"cell": {"a": 2.843, "c": 13.744}, "sites": [["Fe", "1a", 0, 0, 0], ["Pd", "2h", 0.5, 0.5, 0.1267], ["Pd", "2h", 0.5, 0.5, 0.3757], ["Zn", "1b", 0, 0, 0.5], ["Zn", "2g", 0, 0, 0.2511]], "relaxed_in": "r²SCAN", "before_relaxation": {"source": "a calculated one from the Alexandria database", "space_group": "P4/mmm", "cell": {"a": 2.867, "c": 13.939}, "sites": [["Fe", "1a", 0, 0, 0], ["Pd", "2h", 0.5, 0.5, 0.1252], ["Pd", "2h", 0.5, 0.5, 0.3752], ["Zn", "1b", 0, 0, 0.5], ["Zn", "2g", 0, 0, 0.2499]]}}, "run_times": {"relaxation_and_ground_state": ["The learned potential PET-OMat, first guess at the structure, which DFT may not use (8 atoms): 10 s on 4 vCPUs (AMD EPYC).", "r²SCAN single point, 10 runs: from 9 s (8 atoms, 72 k-points, spin-polarised) to 35 s (8 atoms, 784 k-points, spin-polarised, light settings) on 4 vCPUs, summing to 3.8 min.", "r²SCAN single point, 8 runs (spin-polarised): from 13 s (16 atoms, 392 k-points) to 64 s (32 atoms, 288 k-points) on 16 vCPUs (AMD EPYC), summing to 4.5 min.", "r²SCAN relaxation, 2 runs (spin-polarised): 12 s (8 atoms, 324 k-points, 6 steps) and 1.7 min (32 atoms, 288 k-points, 5 steps) on 16 vCPUs (AMD EPYC).", "r²SCAN single point (32 atoms, 289 k-points, spin-polarised): 23 min on 32 vCPUs (Intel Xeon).", "r²SCAN single point with band energies (16 atoms, 392 k-points, bands at 126 k-points, spin-polarised): 30 s on 16 vCPUs (AMD EPYC).", "Together these used 14 vCPU-hours."]}}